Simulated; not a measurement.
{"title": "Selective deposition: the packing of a layer of SiMe₃(NMe₂) [(dimethylamino)trimethylsilane] on bare amorphous Al₂O₃", "series": [{"series": "Selective deposition: a layer of SiMe₃(NMe₂) [(dimethylamino)trimethylsilane] on each surface", "what_changes": "the surface"}, {"series": "Selective deposition: a layer of each inhibitor on bare amorphous Al₂O₃", "what_changes": "the inhibitor"}], "layer": "a layer of SiC₄H₁₂N and CH₃ from SiMe₃(NMe₂), held by Si–O and N–Al bonds", "equation": "SiMe₃(NMe₂) → SiC₄H₁₂N* + CH₃*", "notation": "A star marks what is bound to the surface. The bonds to the face that are named or listed are only those of each molecule's largest fragment.", "method": {"slab": "The slab was cut from a glass that the learned potential PET-MAD-S 1.6 quenched from the melt, and that r²SCAN+rVV10 relaxed to zero stress. Its lower part is held, and carries three split water molecules. That potential placed the water, and annealed the slab, and r²SCAN+rVV10 then chose among several forms. For this record DFT relaxed all but the 52 held atoms of the slab's 99 (Al₃₆H₆O₅₇), in a periodic cell of 10.36 by 10.70 Å at 90° (1.11 nm²) that is 27.5 Å high.", "dft": "Plane-wave PAW DFT, with a cutoff of 540 eV (around which the plane waves fade out), the Γ point alone, Gaussian smearing of 0.01 eV and a dipole correction. Each gas is one molecule in a box, at the same cutoff. Structures were converged on r²SCAN+rVV10's own forces, nearly always to 0.04 eV/Å, and to 0.1 unless a doubt says otherwise, by our optimiser, in which a learned potential only chooses the next point. Each energy is then a single point with a search for lower electronic states, magnetic ones included. The values in HSE06-D3(BJ), optB88-vdW, rev-vdW-DF2 and ωB97M-V are such single points on r²SCAN+rVV10's structures, and not those methods' own minima or saddles.", "form": "Its form is the product of a first reaction on the clean face: a reaction in which its Si–C bond parts. Our rule on r²SCAN+rVV10's rates picked it as the likeliest to last, of the forms that were calculated.", "search": "Molecules were added one at a time, from 189 starts in all, which the potential PET-MAD (PET-MAD-S 1.6, learned from r²SCAN without spin), with D3(BJ) added, relaxed and ranked. In that search each took the lowest site that was left, and the earlier ones kept theirs, though DFT may have preferred other sites at each coverage. The best were also annealed from 450 K with a second learned potential. At each listed coverage DFT took a few steps from the best few of each search, and relaxed the lowest. A lower packing may exist."}, "known_errors": ["This method's transition states missed our check against measurements: r²SCAN+rVV10 put 18 of 19, mostly of small molecules on silicon and metals, lower against the gas than experiments do, and was off by 0.38 eV on average (76% of their mean size, or 3.7 decades in a rate at 250 °C), and rev-vdW-DF2 by 0.30 eV (59%). A second check judged r²SCAN+rVV10's mean errors by pass marks that we fixed beforehand. Its measurements are mostly of small molecules, and its desorptions mostly of weakly bound ones, near 200 K. The 55 free-energy barriers to desorption from metals were 22% off, mostly too high, which passes, but is no better than guessing one value for all (rev-vdW-DF2 was 30% off, mostly too low, and misses). Without Au and Ag r²SCAN+rVV10's error is 32%, which would miss. The 31 on bare oxides and graphite were 18% off, which passes (rev-vdW-DF2 was 29% off, and misses). The 20 prefactors of desorption were 1.5 decades off, mostly too high, which only just passes, but is no better than guessing one value for all. The 16 free-energy barriers to a first reaction on metals were 26% off, mostly too low, which misses (rev-vdW-DF2 was 26% off, mostly too low, and misses). The 14 free-energy barriers to a layer's decomposition on metals were 51% off, mostly too high, which misses, and is no better than guessing one value for all (rev-vdW-DF2 was 50% off, and misses). The worst was four times too high, in a perfect layer that left its fragments no free site, and 3 more layers gave no value. The 10 chances that a precursor reacts at a collision were 4.2 decades off, too high in 8, which misses, and is no better than guessing one value for all (rev-vdW-DF2 was 4.0 decades off, too high in 8, and misses). About half of those references are our estimates from the dose that saturates a face, whereas the calculation is for its best site. The 12 chances that H₂ or CH₄ reacts at a collision with a metal were 1.6 decades off, too high in 12, which passes (rev-vdW-DF2 was 1.0 decades off, too high in 10, and passes). The 43 full layers' densities were 27% off, which misses. On metals the outcome was right for 42 of 43 molecules that react on heating, and 18 of 27 that leave whole, which misses. Another 5 of its slowest cases hadn't ended. No rate was checked for a precursor of Mo, Ru or Hf, on a native oxide, or for any precursor on a layer.", "Of 30 random early layers that were searched again, twice as hard and from another seed, 28 (nine on conductors) were compared in r²SCAN+rVV10, as the other two had since been given another form. The full layer's count changed in 10 (36%), by one molecule in seven and by two in three, so its density is rough. At the same coverage the mean energy of adding moved by 0.05 eV on average (4% of its mean size), either way. The first molecule's moved by over 0.1 eV in five, and by 0.69 eV (32%) at most.", "This is one patch of 1.1 nm² of one glass, whose sites differ from each other and from other patches'.", "Every molecule takes one form, that of the first on the clean face, and counts only if it lies about as close to the face as that. Later reactions, such as further bonds to the face or cross-links, are left out, as are the barriers to adding each molecule. The cell holds a whole number of molecules, so the density comes in steps of 0.90 per nm². A real layer has disorder and gaps that so small a cell can't show.", "Energies are electronic ones, extrapolated to no smearing, with no zero-point, thermal or entropy terms and no spin–orbit coupling. They hold for this slab and coverage, and the slab's size wasn't varied for this case.", "These are calculated steps on ideal slabs, and no forecast of whether or where a film grows, even where the methods agree. A rule that we built on such steps called 22 of 50 published cases of selective deposition rightly (44%), where always saying “no selectivity” gets 25."], "doubts": ["Some of these results are doubtful; see the notes after them."], "coverages": {"about": "An energy of adding is the equation's, for each molecule that was added since the row before, and is negative where that is favourable. Heights are those of each molecule's top atom above the clean face's four highest heavy atoms. The hidden share and the widest opening (a circle's diameter) are of the molecules' van der Waals spheres, seen from straight above. The spacing is the mean distance to the nearest molecule's foot. Charges are Bader's, for each molecule's largest fragment. All but the energies are r²SCAN+rVV10's.", "in_order": [{"molecules": 0, "per_nm2": 0.0, "dipole_e_Å": -0.66, "levels_from_the_vacuum_eV": {"highest_filled": -7.21, "lowest_empty": -2.88}}, {"molecules": 1, "per_nm2": 0.9, "is": "the full layer", "energy_of_adding_eV": {"r²SCAN+rVV10": -2.62, "rev-vdW-DF2": -2.39, "optB88-vdW": -2.61, "HSE06-D3(BJ)": -2.73, "ωB97M-V": -2.67}, "bonds_to_the_face": {"Si–O": {"for_each_molecule": 1.0, "mean_Å": 1.66}, "Si–Al": {"for_each_molecule": 1.0, "mean_Å": 2.61}, "N–Al": {"for_each_molecule": 1.0, "mean_Å": 2.02}}, "heights_Å": [4.0], "spacing_Å": 10.4, "hidden_share": 0.5, "widest_opening_Å": 5.5, "charge_e": 0.87, "dipole_e_Å": 0.59, "levels_from_the_vacuum_eV": {"highest_filled": -5.12, "lowest_empty": -0.87}}, {"molecules": 2, "per_nm2": 1.8, "is": "one more than the full layer", "bonds_to_the_face": {"Si–O": {"for_each_molecule": 1.0, "mean_Å": 1.69}, "Si–Al": {"for_each_molecule": 0.5, "mean_Å": 2.66}, "N–Al": {"for_each_molecule": 0.5, "mean_Å": 2.04}}, "heights_Å": [3.3, 4.1], "spacing_Å": 7.1, "hidden_share": 0.94, "widest_opening_Å": 1.2, "charge_e": 0.85, "dipole_e_Å": 0.6, "levels_from_the_vacuum_eV": {"highest_filled": -4.92, "lowest_empty": -0.9}}]}, "full_layer": {"criterion": "By our own criterion the layer is full once further molecules would each gain over 0.6 eV less than the first, on average. That includes 0.1 eV, as its first molecule lies deeper than in the separate calculation on the clean face. The rest is the least limit that we use.", "molecules": 1, "per_nm2": 0.9, "count_by_each_method_among_the_listed_coverages": {"r²SCAN+rVV10": 1, "rev-vdW-DF2": 1, "optB88-vdW": 1, "HSE06-D3(BJ)": 1, "ωB97M-V": 1}}, "values": [{"quantity": "the energy of adding the first molecule", "eV": {"r²SCAN+rVV10": -2.62, "rev-vdW-DF2": -2.39, "optB88-vdW": -2.61, "HSE06-D3(BJ)": -2.73, "ωB97M-V": -2.67}, "agreement": "The slab's 5 methods with dispersion agree on the sign, and span 0.34 eV, or 13% of r²SCAN+rVV10's value."}], "structure": {"about": "The full layer as r²SCAN+rVV10 relaxed it, in Å, without the hydrogens on carbon. The vacuum lies along +z.", "cell_in_the_plane": [[10.36, 0.0], [-0.07, 10.7]], "molecules": ["Si 8.80 6.90 17.74; C 7.67 5.65 18.49; C 8.60 8.62 18.38; C 11.50 7.20 18.58; N 10.55 6.42 17.76; C 10.78 4.96 17.93; C 7.56 2.08 16.72"], "atoms_of_the_face_that_they_are_bonded_to": "O 8.74 6.88 16.08; Al 8.67 2.57 15.14; Al 0.18 6.88 15.79"}, "notes_on_the_results": {"doubts": ["The layer that we call full hides 50% of the face, not counting the face's own groups, and has an opening 5.5 Å wide. One more molecule can be added, and only our criterion on its energy stops the layer there."]}, "run_times": ["search for a layer's packing with the learned potential PET-MAD and D3(BJ), 7 runs (121 to 165 atoms): 399 to 950 s each on 32 vCPUs (AMD EPYC).", "r²SCAN+rVV10 relaxation, with the learned potential PET-MAD choosing the steps, 2 runs (99 atoms): 25 to 171 s each on 16 vCPUs (Intel Xeon).", "r²SCAN+rVV10 single point, with a search for lower electronic states, 4 runs (99 to 143 atoms): 41 to 260 s each on 16 vCPUs (AMD EPYC, Intel Xeon).", "anneals by molecular dynamics, and relaxations with a learned potential, and not DFT, 2 runs (121 to 143 atoms): 124 to 158 s each on one shared H100.", "r²SCAN+rVV10 start of a relaxation, with the learned potential PET-MAD choosing the steps, 10 runs (121 to 143 atoms): 35 to 99 s each on 16 vCPUs (Intel Xeon).", "r²SCAN+rVV10 relaxation of a molecule in the DFT code, with the learned potential PET-MAD choosing the steps (22 atoms): 44 s on 8 vCPUs (AMD EPYC).", "r²SCAN+rVV10 single point of a molecule in the DFT code, with a search for lower electronic states (22 atoms): 49 s on 8 vCPUs (AMD EPYC).", "rev-vdW-DF2 single point, with a search for lower electronic states, 4 runs (99 to 143 atoms): 25 to 127 s each on 16 vCPUs (AMD EPYC, Intel Xeon).", "optB88-vdW single point, with a search for lower electronic states, 4 runs (99 to 143 atoms): 28 to 88 s each on 16 vCPUs (AMD EPYC, Intel Xeon).", "HSE06-D3(BJ) single point, with a search for lower electronic states (99 atoms): 13 s on one H200.", "ωB97M-V single point, with a search for lower electronic states (99 atoms): 21 s on one H200.", "HSE06-D3(BJ) single point, with a search for lower electronic states, 3 runs (99 to 143 atoms): 151 to 368 s each on 16 vCPUs (AMD EPYC, Intel Xeon).", "ωB97M-V single point, with a search for lower electronic states, 3 runs (99 to 143 atoms): 286 to 477 s each on 16 vCPUs (AMD EPYC).", "rev-vdW-DF2 single point of a molecule in the DFT code, with a search for lower electronic states (22 atoms): 26 s on 8 vCPUs (AMD EPYC).", "optB88-vdW single point of a molecule in the DFT code, with a search for lower electronic states (22 atoms): 25 s on 8 vCPUs (AMD EPYC).", "HSE06-D3(BJ) single point of a molecule in the DFT code, with a search for lower electronic states (22 atoms): 11 s on one H200.", "ωB97M-V single point of a molecule in the DFT code, with a search for lower electronic states (22 atoms): 22 s on one H200."]}